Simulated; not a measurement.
{"material": "amorphous La₀.₆Ba₀.₄O₁.₃ on 4H-SiC", "family": "amorphous insulators on GaN and silicon carbide", "design": {"channel": "4H-SiC", "host": "La", "guest": "Ba", "share": 0.4, "nitrogen": 0}, "what": "one periodic stack of amorphous La₀.₆Ba₀.₄O₁.₃ and 4H-SiC(0001), with two interfaces", "formula": "Ba15La22C120H24O60Si120", "method": "Quenched from the melt with the learned potential PET-MAD, and partly relaxed in r²SCAN with the channel's inner planes held. The barriers use this stack's line-up, HSE06 edges for the channel, and dielectric-dependent PBE0 edges for the vibrating glass. The channel is two mirrored halves, whose backs are capped with hydrogen and face each other across a gap.", "check_against_measurements": {"summary": "Barriers for holes were compared with 18 photoemission values from three groups, mostly of simple oxides on GaN. A change of insulator within one group's values was 0.63 eV off, against 1.03 eV for predicting no change, but among the metal oxides alone it was hardly better than predicting no change. Barriers for electrons failed the same check (1.6 eV off, no better than no change), and oxynitrides, the interface's own dipole and the other properties are unchecked.", "properties": {"barrier for holes": {"bar": "missed, with an error in a change of 0.63 eV, where 0.5 was allowed and predicting no change gives 1.03", "least_change_taken_as_resolved": "0.65 eV"}}, "failed": {"barrier for electrons": "an error in a change of 1.63 eV, against a bar of 0.50 and 1.60 for predicting no change"}}, "caveats": ["The hybrid's gaps of these glasses can miss those of real films by about 2 eV either way. Silica's is 9.9 eV against a measured 8.9 (Afanas'ev and Stesmans, 2000), and MgO's barriers on GaN are 2.3 eV for holes and 0.1 for electrons, against a measured 1.2 and 2.8 (Supardan and colleagues, 2019)."], "caution": "Some of these results are doubtful; see the notes after them.", "quench_ps": 13.8, "barriers_ev": {"electrons": -0.506, "holes": 1.879}, "r2scan_gap_at_one_k_point_ev": 1.549, "largest_force_left_ev_angstrom": 0.083, "structure_from_learned_potential": {"lattice_angstrom": [[9.228, 5.328, 0.0], [-9.228, 5.328, 0.0], [0.0, 0.0, 49.223]], "sites_fractional": [["Si", 0.0104, 0.5062, 0.558], ["Si", 0.1651, 0.8338, 0.557], ["Si", 0.9974, 0.0017, 0.5581], ["Si", 0.1657, 0.3336, 0.5467], ["Si", 0.3422, 0.667, 0.5568], ["Si", 0.3347, 0.1634, 0.5567], ["Si", 0.4936, 0.4872, 0.556], ["Si", 0.6692, 0.8396, 0.5571], ["Si", 0.4987, 0.998, 0.558], ["Si", 0.6671, 0.3311, 0.5579], ["Si", 0.8315, 0.6658, 0.5597], ["Si", 0.8338, 0.1697, 0.5576], ["C", 0.1735, 0.6696, 0.5444], ["C", 0.3326, 0.9982, 0.5439], ["C", 0.1668, 0.1656, 0.544], ["C", 0.3345, 0.4988, 0.5424], ["C", 0.5026, 0.8349, 0.5438], ["C", 0.501, 0.3283, 0.5433], ["C", 0.6629, 0.664, 0.546], ["C", 0.8352, 0.0039, 0.5441], ["C", 0.6666, 0.1656, 0.5445], ["C", 0.8372, 0.5013, 0.5459], ["C", 0.9964, 0.8336, 0.545], ["C", 0.9993, 0.3355, 0.5434], ["Si", 0.1679, 0.6678, 0.506], ["Si", 0.3338, 0.9996, 0.5058], ["Si", 0.1666, 0.165, 0.5048], ["Si", 0.3346, 0.5011, 0.5042], ["Si", 0.5004, 0.8343, 0.5057], ["Si", 0.5009, 0.3322, 0.5054], ["Si", 0.6666, 0.6663, 0.5065], ["Si", 0.833, 0.0002, 0.5058], ["Si", 0.6661, 0.166, 0.5061], ["Si", 0.8341, 0.5009, 0.5067], ["Si", 0.9984, 0.8328, 0.5063], ["Si", 0.9984, 0.3338, 0.5046], ["C", 0.1667, 0.5, 0.4929], ["C", 0.3333, 0.8333, 0.4929], ["C", 0.1667, 1.0, 0.4929], ["C", 0.3333, 0.3333, 0.4929], ["C", 0.5, 0.6667, 0.4929], ["C", 0.5, 0.1667, 0.4929], ["C", 0.6667, 0.5, 0.4929], ["C", 0.8333, 0.8333, 0.4929], ["C", 0.6667, 1.0, 0.4929], ["C", 0.8333, 0.3333, 0.4929], ["C", 0.0, 0.6667, 0.4929], ["C", 0.0, 0.1667, 0.4929], ["Si", 0.1667, 0.5, 0.4544], ["Si", 0.3333, 0.8333, 0.4544], ["Si", 0.1667, 1.0, 0.4544], ["Si", 0.3333, 0.3333, 0.4544], ["Si", 0.5, 0.6667, 0.4544], ["Si", 0.5, 0.1667, 0.4544], ["Si", 0.6667, 0.5, 0.4544], ["Si", 0.8333, 0.8333, 0.4544], ["Si", 0.6667, 1.0, 0.4544], ["Si", 0.8333, 0.3333, 0.4544], ["Si", 0.0, 0.6667, 0.4544], ["Si", 0.0, 0.1667, 0.4544], ["C", 0.1667, 0.6667, 0.4416], ["C", 0.3333, 0.0, 0.4416], ["C", 0.1667, 0.1667, 0.4416], ["C", 0.3333, 0.5, 0.4416], ["C", 0.5, 0.8333, 0.4416], ["C", 0.5, 0.3333, 0.4416], ["C", 0.6667, 0.6667, 0.4416], ["C", 0.8333, 0.0, 0.4416], ["C", 0.6667, 0.1667, 0.4416], ["C", 0.8333, 0.5, 0.4416], ["C", 0.0, 0.8333, 0.4416], ["C", 0.0, 0.3333, 0.4416], ["Si", 0.1667, 0.6667, 0.4033], ["Si", 0.3333, 0.0, 0.4033], ["Si", 0.1667, 0.1667, 0.4033], ["Si", 0.3333, 0.5, 0.4033], ["Si", 0.5, 0.8333, 0.4033], ["Si", 0.5, 0.3333, 0.4033], ["Si", 0.6667, 0.6667, 0.4033], ["Si", 0.8333, 0.0, 0.4033], ["Si", 0.6667, 0.1667, 0.4033], ["Si", 0.8333, 0.5, 0.4033], ["Si", 0.0, 0.8333, 0.4033], ["Si", 0.0, 0.3333, 0.4033], ["C", 1.0, 0.5, 0.3906], ["C", 0.1667, 0.8333, 0.3906], ["C", 0.0, 0.0, 0.3906], ["C", 0.1667, 0.3333, 0.3906], ["C", 0.3333, 0.6667, 0.3906], ["C", 0.3333, 0.1667, 0.3906], ["C", 0.5, 0.5, 0.3906], ["C", 0.6667, 0.8333, 0.3906], ["C", 0.5, 1.0, 0.3906], ["C", 0.6667, 0.3333, 0.3906], ["C", 0.8333, 0.6667, 0.3906], ["C", 0.8333, 0.1667, 0.3906], ["Si", 1.0, 0.5, 0.3521], ["Si", 0.1667, 0.8333, 0.3521], ["Si", 0.0, 0.0, 0.3521], ["Si", 0.1667, 0.3333, 0.3521], ["Si", 0.3333, 0.6667, 0.3521], ["Si", 0.3333, 0.1667, 0.3521], ["Si", 0.5, 0.5, 0.3521], ["Si", 0.6667, 0.8333, 0.3521], ["Si", 0.5, 1.0, 0.3521], ["Si", 0.6667, 0.3333, 0.3521], ["Si", 0.8333, 0.6667, 0.3521], ["Si", 0.8333, 0.1667, 0.3521], ["C", 0.1667, 0.6667, 0.3393], ["C", 0.3333, 0.0, 0.3393], ["C", 0.1667, 0.1667, 0.3393], ["C", 0.3333, 0.5, 0.3393], ["C", 0.5, 0.8333, 0.3393], ["C", 0.5, 0.3333, 0.3393], ["C", 0.6667, 0.6667, 0.3393], ["C", 0.8333, 0.0, 0.3393], ["C", 0.6667, 0.1667, 0.3393], ["C", 0.8333, 0.5, 0.3393], ["C", 0.0, 0.8333, 0.3393], ["C", 0.0, 0.3333, 0.3393], ["H", 0.1667, 0.6667, 0.3176], ["H", 0.3333, 0.0, 0.3176], ["H", 0.1667, 0.1667, 0.3176], ["H", 0.3333, 0.5, 0.3176], ["H", 0.5, 0.8333, 0.3176], ["H", 0.5, 0.3333, 0.3176], ["H", 0.6667, 0.6667, 0.3176], ["H", 0.8333, 0.0, 0.3176], ["H", 0.6667, 0.1667, 0.3176], ["H", 0.8333, 0.5, 0.3176], ["H", 0.0, 0.8333, 0.3176], ["H", 0.0, 0.3333, 0.3176], ["Si", 0.0027, 0.5092, 0.9993], ["Si", 0.1612, 0.8335, 0.0001], ["Si", 0.9925, 0.997, 0.0001], ["Si", 0.1671, 0.3399, 0.9973], ["Si", 0.3317, 0.6766, 0.9987], ["Si", 0.3299, 0.1657, 0.9979], ["Si", 0.5052, 0.4973, 0.9982], ["Si", 0.6632, 0.8333, 0.9996], ["Si", 0.4997, 0.0044, 0.9987], ["Si", 0.6701, 0.3354, 0.9991], ["Si", 0.8328, 0.6667, 0.0105], ["Si", 0.8359, 0.1695, 0.999], ["C", 0.1664, 0.6709, 0.0133], ["C", 0.3308, 0.0006, 0.0119], ["C", 0.1636, 0.1682, 0.011], ["C", 0.3377, 0.5057, 0.0102], ["C", 0.4999, 0.8376, 0.0123], ["C", 0.4996, 0.3309, 0.0119], ["C", 0.665, 0.6671, 0.0131], ["C", 0.8294, 0.0001, 0.0128], ["C", 0.668, 0.1687, 0.012], ["C", 0.8332, 0.4998, 0.0139], ["C", 0.9989, 0.8353, 0.0145], ["C", 0.0012, 0.3387, 0.0117], ["Si", 0.1673, 0.6673, 0.0512], ["Si", 0.3335, 0.0003, 0.0505], ["Si", 0.1664, 0.1677, 0.0502], ["Si", 0.3337, 0.5006, 0.0499], ["Si", 0.4999, 0.8346, 0.0507], ["Si", 0.499, 0.332, 0.0505], ["Si", 0.6649, 0.6666, 0.0521], ["Si", 0.8325, 0.0008, 0.051], ["Si", 0.6665, 0.1665, 0.0506], ["Si", 0.8333, 0.4984, 0.0523], ["Si", 0.0012, 0.8349, 0.0527], ["Si", 0.0008, 0.3343, 0.0504], ["C", 0.1667, 0.5, 0.0638], ["C", 0.3333, 0.8333, 0.0638], ["C", 0.1667, 1.0, 0.0638], ["C", 0.3333, 0.3333, 0.0638], ["C", 0.5, 0.6667, 0.0638], ["C", 0.5, 0.1667, 0.0638], ["C", 0.6667, 0.5, 0.0638], ["C", 0.8333, 0.8333, 0.0638], ["C", 0.6667, 1.0, 0.0638], ["C", 0.8333, 0.3333, 0.0638], ["C", 0.0, 0.6667, 0.0638], ["C", 0.0, 0.1667, 0.0638], ["Si", 0.1667, 0.5, 0.1023], ["Si", 0.3333, 0.8333, 0.1023], ["Si", 0.1667, 1.0, 0.1023], ["Si", 0.3333, 0.3333, 0.1023], ["Si", 0.5, 0.6667, 0.1023], ["Si", 0.5, 0.1667, 0.1023], ["Si", 0.6667, 0.5, 0.1023], ["Si", 0.8333, 0.8333, 0.1023], ["Si", 0.6667, 1.0, 0.1023], ["Si", 0.8333, 0.3333, 0.1023], ["Si", 0.0, 0.6667, 0.1023], ["Si", 0.0, 0.1667, 0.1023], ["C", 0.1667, 0.6667, 0.1151], ["C", 0.3333, 0.0, 0.1151], ["C", 0.1667, 0.1667, 0.1151], ["C", 0.3333, 0.5, 0.1151], ["C", 0.5, 0.8333, 0.1151], ["C", 0.5, 0.3333, 0.1151], ["C", 0.6667, 0.6667, 0.1151], ["C", 0.8333, 0.0, 0.1151], ["C", 0.6667, 0.1667, 0.1151], ["C", 0.8333, 0.5, 0.1151], ["C", 0.0, 0.8333, 0.1151], ["C", 0.0, 0.3333, 0.1151], ["Si", 0.1667, 0.6667, 0.1535], ["Si", 0.3333, 0.0, 0.1535], ["Si", 0.1667, 0.1667, 0.1535], ["Si", 0.3333, 0.5, 0.1535], ["Si", 0.5, 0.8333, 0.1535], ["Si", 0.5, 0.3333, 0.1535], ["Si", 0.6667, 0.6667, 0.1535], ["Si", 0.8333, 0.0, 0.1535], ["Si", 0.6667, 0.1667, 0.1535], ["Si", 0.8333, 0.5, 0.1535], ["Si", 0.0, 0.8333, 0.1535], ["Si", 0.0, 0.3333, 0.1535], ["C", 1.0, 0.5, 0.1661], ["C", 0.1667, 0.8333, 0.1661], ["C", 0.0, 0.0, 0.1661], ["C", 0.1667, 0.3333, 0.1661], ["C", 0.3333, 0.6667, 0.1661], ["C", 0.3333, 0.1667, 0.1661], ["C", 0.5, 0.5, 0.1661], ["C", 0.6667, 0.8333, 0.1661], ["C", 0.5, 1.0, 0.1661], ["C", 0.6667, 0.3333, 0.1661], ["C", 0.8333, 0.6667, 0.1661], ["C", 0.8333, 0.1667, 0.1661], ["Si", 1.0, 0.5, 0.2046], ["Si", 0.1667, 0.8333, 0.2046], ["Si", 0.0, 0.0, 0.2046], ["Si", 0.1667, 0.3333, 0.2046], ["Si", 0.3333, 0.6667, 0.2046], ["Si", 0.3333, 0.1667, 0.2046], ["Si", 0.5, 0.5, 0.2046], ["Si", 0.6667, 0.8333, 0.2046], ["Si", 0.5, 1.0, 0.2046], ["Si", 0.6667, 0.3333, 0.2046], ["Si", 0.8333, 0.6667, 0.2046], ["Si", 0.8333, 0.1667, 0.2046], ["C", 0.1667, 0.6667, 0.2174], ["C", 0.3333, 0.0, 0.2174], ["C", 0.1667, 0.1667, 0.2174], ["C", 0.3333, 0.5, 0.2174], ["C", 0.5, 0.8333, 0.2174], ["C", 0.5, 0.3333, 0.2174], ["C", 0.6667, 0.6667, 0.2174], ["C", 0.8333, 0.0, 0.2174], ["C", 0.6667, 0.1667, 0.2174], ["C", 0.8333, 0.5, 0.2174], ["C", 0.0, 0.8333, 0.2174], ["C", 0.0, 0.3333, 0.2174], ["H", 0.1667, 0.6667, 0.2392], ["H", 0.3333, 0.0, 0.2392], ["H", 0.1667, 0.1667, 0.2392], ["H", 0.3333, 0.5, 0.2392], ["H", 0.5, 0.8333, 0.2392], ["H", 0.5, 0.3333, 0.2392], ["H", 0.6667, 0.6667, 0.2392], ["H", 0.8333, 0.0, 0.2392], ["H", 0.6667, 0.1667, 0.2392], ["H", 0.8333, 0.5, 0.2392], ["H", 0.0, 0.8333, 0.2392], ["H", 0.0, 0.3333, 0.2392], ["La", 0.4893, 0.7968, 0.6753], ["La", 0.7921, 0.0427, 0.6271], ["O", 0.1334, 0.7595, 0.8964], ["O", 0.444, 0.3191, 0.8356], ["O", 0.4628, 0.4529, 0.5883], ["La", 0.0311, 0.6242, 0.6975], ["O", 0.3931, 0.5668, 0.6507], ["O", 0.468, 0.2416, 0.7049], ["O", 0.9854, 0.3917, 0.7097], ["La", 0.2888, 0.8664, 0.9351], ["Ba", 0.0496, 0.6616, 0.801], ["La", 0.0111, 0.3538, 0.7586], ["O", 0.8957, 0.2686, 0.6495], ["O", 0.4576, 0.8167, 0.9051], ["O", 0.4996, 0.0099, 0.9652], ["La", 0.5788, 0.6487, 0.6147], ["O", 0.134, 0.5359, 0.8329], ["Ba", 0.2557, 0.729, 0.6228], ["O", 0.6821, 0.9811, 0.8465], ["O", 0.4158, 0.1974, 0.7731], ["O", 0.8533, 0.1799, 0.7898], ["O", 0.8498, 0.1919, 0.5902], ["O", 0.2175, 0.5927, 0.7661], ["La", 0.4759, 0.149, 0.6223], ["O", 0.8269, 0.9194, 0.911], ["La", 0.5261, 0.282, 0.9332], ["O", 0.8703, 0.7026, 0.7106], ["O", 0.2807, 0.788, 0.6982], ["O", 0.7618, 0.5798, 0.8044], ["O", 0.1532, 0.8304, 0.5897], ["O", 0.6946, 0.3508, 0.9665], ["La", 0.0744, 0.9177, 0.87], ["O", 0.9686, 0.9642, 0.9681], ["La", 0.6907, 0.5119, 0.8476], ["O", 0.9886, 0.034, 0.6535], ["Ba", 0.389, 0.5613, 0.9361], ["O", 0.8693, 0.4544, 0.763], ["O", 0.3344, 0.2541, 0.6552], ["O", 0.6802, 0.8575, 0.5903], ["La", 0.6532, 0.8048, 0.8756], ["La", 0.3289, 0.338, 0.8754], ["Ba", 0.3519, 0.5319, 0.8073], ["O", 0.3248, 0.7016, 0.9661], ["O", 0.8415, 0.1654, 0.9658], ["La", 0.2561, 0.1433, 0.8104], ["O", 0.1926, 0.2833, 0.7793], ["Ba", 0.1049, 0.1366, 0.9341], ["O", 0.1685, 0.3504, 0.9641], ["La", 0.3132, 0.2633, 0.7411], ["O", 0.4927, 0.9943, 0.5909], ["O", 0.5357, 0.4994, 0.9656], ["O", 0.5611, 0.7224, 0.7745], ["O", 0.0025, 0.0205, 0.5911], ["Ba", 0.6685, 0.2682, 0.7936], ["Ba", 0.5352, 0.1036, 0.8671], ["Ba", 0.8247, 0.7195, 0.945], ["O", 0.1843, 0.9141, 0.8303], ["O", 0.6595, 0.3252, 0.5909], ["O", 0.7422, 0.3304, 0.8449], ["O", 0.4239, 0.5044, 0.7199], ["La", 0.2702, 0.0453, 0.6837], ["Ba", 0.767, 0.9169, 0.8034], ["O", 0.0012, 0.644, 0.6514], ["O", 0.5746, 0.0097, 0.6524], ["O", 0.1232, 0.1487, 0.8499], ["O", 0.6597, 0.1818, 0.912], ["Ba", 0.1149, 0.3072, 0.6776], ["O", 0.2506, 0.9588, 0.6421], ["Ba", 0.7079, 0.2157, 0.6909], ["Ba", 0.9395, 0.3767, 0.9315], ["O", 0.328, 0.1633, 0.9645], ["La", 0.863, 0.8989, 0.6939], ["O", 0.3689, 0.6513, 0.5887], ["La", 0.2428, 0.6382, 0.8734], ["O", 0.1345, 0.832, 0.9676], ["O", 0.3035, 0.1206, 0.8998], ["Ba", 0.9407, 0.2577, 0.8434], ["Ba", 0.7119, 0.5753, 0.7549], ["O", 0.8232, 0.6656, 0.5933], ["O", 0.655, 0.8135, 0.9667], ["La", 0.675, 0.9926, 0.9357], ["La", 0.0151, 0.8606, 0.6235], ["O", 0.5556, 0.4554, 0.8987], ["O", 0.1182, 0.0992, 0.7104], ["O", 0.0356, 0.5081, 0.5905], ["O", 0.3224, 0.1587, 0.5895], ["O", 0.7009, 0.7866, 0.6555], ["O", 0.9979, 0.5342, 0.9674], ["La", 0.4213, 0.7047, 0.7407], ["La", 0.8552, 0.4336, 0.6234], ["O", 0.651, 0.8908, 0.7102], ["O", 0.8349, 0.7682, 0.8561], ["O", 0.6534, 0.3629, 0.6537], ["O", 0.1691, 0.4218, 0.8957], ["La", 0.5181, 0.4438, 0.6766], ["Ba", 0.2071, 0.2891, 0.6118], ["O", 0.4382, 0.5993, 0.8575]]}, "structure_after_r2scan": {"lattice_angstrom": [[9.228, 5.328, 0.0], [-9.228, 5.328, 0.0], [0.0, 0.0, 49.223]], "sites_fractional": [["Si", 0.0094, 0.5047, 0.5578], ["Si", 0.1662, 0.8321, 0.5571], ["Si", 0.9967, 0.9994, 0.5584], ["Si", 0.1651, 0.3325, 0.5469], ["Si", 0.3418, 0.6652, 0.5566], ["Si", 0.335, 0.1621, 0.557], ["Si", 0.4934, 0.486, 0.5559], ["Si", 0.6684, 0.8378, 0.5571], ["Si", 0.4981, 0.9958, 0.5576], ["Si", 0.6661, 0.3291, 0.558], ["Si", 0.8307, 0.6635, 0.5595], ["Si", 0.8324, 0.1676, 0.5575], ["C", 0.173, 0.668, 0.5443], ["C", 0.3323, 0.9971, 0.5438], ["C", 0.1663, 0.1644, 0.5444], ["C", 0.3338, 0.497, 0.5422], ["C", 0.5024, 0.8334, 0.5436], ["C", 0.5007, 0.3272, 0.5433], ["C", 0.6629, 0.663, 0.5458], ["C", 0.835, 0.0022, 0.5443], ["C", 0.6659, 0.1642, 0.5444], ["C", 0.836, 0.4994, 0.5459], ["C", 0.997, 0.8321, 0.5453], ["C", 0.9986, 0.3337, 0.5434], ["Si", 0.1681, 0.6677, 0.506], ["Si", 0.3338, 0.9996, 0.5059], ["Si", 0.1665, 0.165, 0.5049], ["Si", 0.3342, 0.5006, 0.5041], ["Si", 0.5003, 0.834, 0.5058], ["Si", 0.5009, 0.3318, 0.5056], ["Si", 0.6664, 0.6659, 0.5065], ["Si", 0.8329, 0.9998, 0.506], ["Si", 0.6659, 0.1656, 0.5062], ["Si", 0.834, 0.5005, 0.5067], ["Si", 0.9983, 0.8325, 0.5065], ["Si", 0.9984, 0.3335, 0.5046], ["C", 0.1667, 0.5, 0.4929], ["C", 0.3333, 0.8333, 0.4929], ["C", 0.1667, 1.0, 0.4929], ["C", 0.3333, 0.3333, 0.4929], ["C", 0.5, 0.6667, 0.4929], ["C", 0.5, 0.1667, 0.4929], ["C", 0.6667, 0.5, 0.4929], ["C", 0.8333, 0.8333, 0.4929], ["C", 0.6667, 1.0, 0.4929], ["C", 0.8333, 0.3333, 0.4929], ["C", 0.0, 0.6667, 0.4929], ["C", 0.0, 0.1667, 0.4929], ["Si", 0.1667, 0.5, 0.4544], ["Si", 0.3333, 0.8333, 0.4544], ["Si", 0.1667, 1.0, 0.4544], ["Si", 0.3333, 0.3333, 0.4544], ["Si", 0.5, 0.6667, 0.4544], ["Si", 0.5, 0.1667, 0.4544], ["Si", 0.6667, 0.5, 0.4544], ["Si", 0.8333, 0.8333, 0.4544], ["Si", 0.6667, 1.0, 0.4544], ["Si", 0.8333, 0.3333, 0.4544], ["Si", 0.0, 0.6667, 0.4544], ["Si", 0.0, 0.1667, 0.4544], ["C", 0.1667, 0.6667, 0.4416], ["C", 0.3333, 0.0, 0.4416], ["C", 0.1667, 0.1667, 0.4416], ["C", 0.3333, 0.5, 0.4416], ["C", 0.5, 0.8333, 0.4416], ["C", 0.5, 0.3333, 0.4416], ["C", 0.6667, 0.6667, 0.4416], ["C", 0.8333, 0.0, 0.4416], ["C", 0.6667, 0.1667, 0.4416], ["C", 0.8333, 0.5, 0.4416], ["C", 0.0, 0.8333, 0.4416], ["C", 0.0, 0.3333, 0.4416], ["Si", 0.1667, 0.6667, 0.4033], ["Si", 0.3333, 0.0, 0.4033], ["Si", 0.1667, 0.1667, 0.4033], ["Si", 0.3333, 0.5, 0.4033], ["Si", 0.5, 0.8333, 0.4033], ["Si", 0.5, 0.3333, 0.4033], ["Si", 0.6667, 0.6667, 0.4033], ["Si", 0.8333, 0.0, 0.4033], ["Si", 0.6667, 0.1667, 0.4033], ["Si", 0.8333, 0.5, 0.4033], ["Si", 0.0, 0.8333, 0.4033], ["Si", 0.0, 0.3333, 0.4033], ["C", 1.0, 0.5, 0.3906], ["C", 0.1667, 0.8333, 0.3906], ["C", 0.0, 0.0, 0.3906], ["C", 0.1667, 0.3333, 0.3906], ["C", 0.3333, 0.6667, 0.3906], ["C", 0.3333, 0.1667, 0.3906], ["C", 0.5, 0.5, 0.3906], ["C", 0.6667, 0.8333, 0.3906], ["C", 0.5, 1.0, 0.3906], ["C", 0.6667, 0.3333, 0.3906], ["C", 0.8333, 0.6667, 0.3906], ["C", 0.8333, 0.1667, 0.3906], ["Si", 1.0, 0.5, 0.3521], ["Si", 0.1667, 0.8333, 0.3521], ["Si", 0.0, 0.0, 0.3521], ["Si", 0.1667, 0.3333, 0.3521], ["Si", 0.3333, 0.6667, 0.3521], ["Si", 0.3333, 0.1667, 0.3521], ["Si", 0.5, 0.5, 0.3521], ["Si", 0.6667, 0.8333, 0.3521], ["Si", 0.5, 1.0, 0.3521], ["Si", 0.6667, 0.3333, 0.3521], ["Si", 0.8333, 0.6667, 0.3521], ["Si", 0.8333, 0.1667, 0.3521], ["C", 0.1667, 0.6667, 0.3393], ["C", 0.3333, 0.0, 0.3393], ["C", 0.1667, 0.1667, 0.3393], ["C", 0.3333, 0.5, 0.3393], ["C", 0.5, 0.8333, 0.3393], ["C", 0.5, 0.3333, 0.3393], ["C", 0.6667, 0.6667, 0.3393], ["C", 0.8333, 0.0, 0.3393], ["C", 0.6667, 0.1667, 0.3393], ["C", 0.8333, 0.5, 0.3393], ["C", 0.0, 0.8333, 0.3393], ["C", 0.0, 0.3333, 0.3393], ["H", 0.1667, 0.6667, 0.3176], ["H", 0.3333, 0.0, 0.3176], ["H", 0.1667, 0.1667, 0.3176], ["H", 0.3333, 0.5, 0.3176], ["H", 0.5, 0.8333, 0.3176], ["H", 0.5, 0.3333, 0.3176], ["H", 0.6667, 0.6667, 0.3176], ["H", 0.8333, 0.0, 0.3176], ["H", 0.6667, 0.1667, 0.3176], ["H", 0.8333, 0.5, 0.3176], ["H", 0.0, 0.8333, 0.3176], ["H", 0.0, 0.3333, 0.3176], ["Si", 0.0024, 0.5085, 0.9992], ["Si", 0.1627, 0.8334, 1.0], ["Si", 0.9918, 0.996, 0.0004], ["Si", 0.166, 0.3377, 0.9975], ["Si", 0.3318, 0.6745, 0.9986], ["Si", 0.3298, 0.1656, 0.9984], ["Si", 0.5056, 0.4965, 0.9986], ["Si", 0.6633, 0.8321, 0.0002], ["Si", 0.4992, 0.0034, 0.9987], ["Si", 0.6701, 0.3346, 0.9996], ["Si", 0.8335, 0.6661, 0.0107], ["Si", 0.8352, 0.1683, 0.9991], ["C", 0.1667, 0.6701, 0.0132], ["C", 0.3314, 0.0005, 0.012], ["C", 0.1631, 0.1671, 0.0112], ["C", 0.3371, 0.5041, 0.0102], ["C", 0.4994, 0.8365, 0.0123], ["C", 0.4996, 0.3303, 0.0122], ["C", 0.6656, 0.6663, 0.0134], ["C", 0.8294, 0.9997, 0.0131], ["C", 0.6676, 0.1675, 0.0121], ["C", 0.8333, 0.4995, 0.014], ["C", 0.9995, 0.8346, 0.0144], ["C", 0.0006, 0.3378, 0.0116], ["Si", 0.1675, 0.6672, 0.0509], ["Si", 0.3335, 0.0, 0.0505], ["Si", 0.1659, 0.1674, 0.0501], ["Si", 0.3336, 0.5003, 0.0498], ["Si", 0.4998, 0.8346, 0.0506], ["Si", 0.499, 0.3317, 0.0505], ["Si", 0.6652, 0.6664, 0.0522], ["Si", 0.8323, 0.0007, 0.051], ["Si", 0.6662, 0.1661, 0.0505], ["Si", 0.8333, 0.4984, 0.0524], ["Si", 0.0012, 0.8345, 0.0526], ["Si", 0.0007, 0.3342, 0.0502], ["C", 0.1667, 0.5, 0.0638], ["C", 0.3333, 0.8333, 0.0638], ["C", 0.1667, 1.0, 0.0638], ["C", 0.3333, 0.3333, 0.0638], ["C", 0.5, 0.6667, 0.0638], ["C", 0.5, 0.1667, 0.0638], ["C", 0.6667, 0.5, 0.0638], ["C", 0.8333, 0.8333, 0.0638], ["C", 0.6667, 1.0, 0.0638], ["C", 0.8333, 0.3333, 0.0638], ["C", 0.0, 0.6667, 0.0638], ["C", 0.0, 0.1667, 0.0638], ["Si", 0.1667, 0.5, 0.1023], ["Si", 0.3333, 0.8333, 0.1023], ["Si", 0.1667, 1.0, 0.1023], ["Si", 0.3333, 0.3333, 0.1023], ["Si", 0.5, 0.6667, 0.1023], ["Si", 0.5, 0.1667, 0.1023], ["Si", 0.6667, 0.5, 0.1023], ["Si", 0.8333, 0.8333, 0.1023], ["Si", 0.6667, 1.0, 0.1023], ["Si", 0.8333, 0.3333, 0.1023], ["Si", 0.0, 0.6667, 0.1023], ["Si", 0.0, 0.1667, 0.1023], ["C", 0.1667, 0.6667, 0.1151], ["C", 0.3333, 0.0, 0.1151], ["C", 0.1667, 0.1667, 0.1151], ["C", 0.3333, 0.5, 0.1151], ["C", 0.5, 0.8333, 0.1151], ["C", 0.5, 0.3333, 0.1151], ["C", 0.6667, 0.6667, 0.1151], ["C", 0.8333, 0.0, 0.1151], ["C", 0.6667, 0.1667, 0.1151], ["C", 0.8333, 0.5, 0.1151], ["C", 0.0, 0.8333, 0.1151], ["C", 0.0, 0.3333, 0.1151], ["Si", 0.1667, 0.6667, 0.1535], ["Si", 0.3333, 0.0, 0.1535], ["Si", 0.1667, 0.1667, 0.1535], ["Si", 0.3333, 0.5, 0.1535], ["Si", 0.5, 0.8333, 0.1535], ["Si", 0.5, 0.3333, 0.1535], ["Si", 0.6667, 0.6667, 0.1535], ["Si", 0.8333, 0.0, 0.1535], ["Si", 0.6667, 0.1667, 0.1535], ["Si", 0.8333, 0.5, 0.1535], ["Si", 0.0, 0.8333, 0.1535], ["Si", 0.0, 0.3333, 0.1535], ["C", 1.0, 0.5, 0.1661], ["C", 0.1667, 0.8333, 0.1661], ["C", 0.0, 0.0, 0.1661], ["C", 0.1667, 0.3333, 0.1661], ["C", 0.3333, 0.6667, 0.1661], ["C", 0.3333, 0.1667, 0.1661], ["C", 0.5, 0.5, 0.1661], ["C", 0.6667, 0.8333, 0.1661], ["C", 0.5, 1.0, 0.1661], ["C", 0.6667, 0.3333, 0.1661], ["C", 0.8333, 0.6667, 0.1661], ["C", 0.8333, 0.1667, 0.1661], ["Si", 1.0, 0.5, 0.2046], ["Si", 0.1667, 0.8333, 0.2046], ["Si", 0.0, 0.0, 0.2046], ["Si", 0.1667, 0.3333, 0.2046], ["Si", 0.3333, 0.6667, 0.2046], ["Si", 0.3333, 0.1667, 0.2046], ["Si", 0.5, 0.5, 0.2046], ["Si", 0.6667, 0.8333, 0.2046], ["Si", 0.5, 1.0, 0.2046], ["Si", 0.6667, 0.3333, 0.2046], ["Si", 0.8333, 0.6667, 0.2046], ["Si", 0.8333, 0.1667, 0.2046], ["C", 0.1667, 0.6667, 0.2174], ["C", 0.3333, 0.0, 0.2174], ["C", 0.1667, 0.1667, 0.2174], ["C", 0.3333, 0.5, 0.2174], ["C", 0.5, 0.8333, 0.2174], ["C", 0.5, 0.3333, 0.2174], ["C", 0.6667, 0.6667, 0.2174], ["C", 0.8333, 0.0, 0.2174], ["C", 0.6667, 0.1667, 0.2174], ["C", 0.8333, 0.5, 0.2174], ["C", 0.0, 0.8333, 0.2174], ["C", 0.0, 0.3333, 0.2174], ["H", 0.1667, 0.6667, 0.2392], ["H", 0.3333, 0.0, 0.2392], ["H", 0.1667, 0.1667, 0.2392], ["H", 0.3333, 0.5, 0.2392], ["H", 0.5, 0.8333, 0.2392], ["H", 0.5, 0.3333, 0.2392], ["H", 0.6667, 0.6667, 0.2392], ["H", 0.8333, 0.0, 0.2392], ["H", 0.6667, 0.1667, 0.2392], ["H", 0.8333, 0.5, 0.2392], ["H", 0.0, 0.8333, 0.2392], ["H", 0.0, 0.3333, 0.2392], ["La", 0.4954, 0.7968, 0.6727], ["La", 0.8091, 0.0389, 0.6264], ["O", 0.1342, 0.7367, 0.8968], ["O", 0.4502, 0.2909, 0.8374], ["O", 0.4626, 0.4519, 0.5882], ["La", 0.0291, 0.6142, 0.6974], ["O", 0.4022, 0.5649, 0.6505], ["O", 0.4554, 0.2275, 0.7034], ["O", 0.9667, 0.3794, 0.7097], ["La", 0.288, 0.856, 0.9345], ["Ba", 0.0518, 0.6433, 0.8023], ["La", 0.012, 0.3408, 0.7584], ["O", 0.9252, 0.2668, 0.6481], ["O", 0.4634, 0.8073, 0.9047], ["O", 0.4985, 0.0086, 0.9651], ["La", 0.584, 0.6452, 0.6143], ["O", 0.1472, 0.5216, 0.8326], ["Ba", 0.2494, 0.7104, 0.6228], ["O", 0.6879, 0.9738, 0.8463], ["O", 0.422, 0.1833, 0.7734], ["O", 0.8593, 0.173, 0.7902], ["O", 0.8474, 0.1894, 0.5902], ["O", 0.2222, 0.5742, 0.7666], ["La", 0.4752, 0.1352, 0.6221], ["O", 0.8228, 0.9027, 0.9121], ["La", 0.5259, 0.2647, 0.9347], ["O", 0.8952, 0.7238, 0.7124], ["O", 0.2776, 0.7141, 0.6994], ["O", 0.7521, 0.5602, 0.805], ["O", 0.1573, 0.8263, 0.5898], ["O", 0.6964, 0.3504, 0.967], ["La", 0.0806, 0.9006, 0.8705], ["O", 0.9658, 0.9614, 0.9684], ["La", 0.693, 0.4997, 0.8493], ["O", 0.0174, 0.0167, 0.656], ["Ba", 0.3878, 0.5514, 0.9367], ["O", 0.8785, 0.4496, 0.7643], ["O", 0.3362, 0.2577, 0.6535], ["O", 0.68, 0.8539, 0.5904], ["La", 0.6592, 0.7978, 0.8757], ["La", 0.3312, 0.3189, 0.876], ["Ba", 0.363, 0.5197, 0.8068], ["O", 0.326, 0.6962, 0.9658], ["O", 0.8404, 0.1621, 0.9659], ["La", 0.2624, 0.1255, 0.8109], ["O", 0.2, 0.2682, 0.7807], ["Ba", 0.1062, 0.1289, 0.9347], ["O", 0.1662, 0.3453, 0.9643], ["La", 0.3186, 0.2546, 0.7422], ["O", 0.4904, 0.9881, 0.5904], ["O", 0.5387, 0.499, 0.9662], ["O", 0.5729, 0.7133, 0.7741], ["O", 0.0003, 0.015, 0.5918], ["Ba", 0.6753, 0.2653, 0.7953], ["Ba", 0.544, 0.098, 0.8675], ["Ba", 0.8241, 0.7128, 0.9468], ["O", 0.1868, 0.8945, 0.8307], ["O", 0.6582, 0.3216, 0.5911], ["O", 0.7607, 0.3296, 0.8464], ["O", 0.4408, 0.4933, 0.721], ["La", 0.2396, 0.0569, 0.6803], ["Ba", 0.7723, 0.9098, 0.8033], ["O", 0.9971, 0.6282, 0.6506], ["O", 0.5966, 0.0148, 0.65], ["O", 0.1307, 0.1318, 0.8502], ["O", 0.6637, 0.1721, 0.9125], ["Ba", 0.1354, 0.3411, 0.6797], ["O", 0.2574, 0.9421, 0.6437], ["Ba", 0.699, 0.1983, 0.6914], ["Ba", 0.9401, 0.3737, 0.9316], ["O", 0.3277, 0.1657, 0.9652], ["La", 0.8655, 0.9059, 0.6955], ["O", 0.369, 0.6471, 0.5884], ["La", 0.2509, 0.6238, 0.8733], ["O", 0.139, 0.8352, 0.9674], ["O", 0.2974, 0.0925, 0.9016], ["Ba", 0.9515, 0.2474, 0.8438], ["Ba", 0.7172, 0.5732, 0.7555], ["O", 0.8216, 0.6624, 0.5932], ["O", 0.6536, 0.8081, 0.9674], ["La", 0.6761, 0.9842, 0.9366], ["La", 0.0158, 0.845, 0.6231], ["O", 0.5539, 0.4295, 0.8993], ["O", 0.107, 0.1222, 0.7126], ["O", 0.0343, 0.5068, 0.5904], ["O", 0.3228, 0.1555, 0.5898], ["O", 0.7131, 0.7974, 0.6542], ["O", 0.9973, 0.5335, 0.9673], ["La", 0.4221, 0.6889, 0.7396], ["La", 0.8546, 0.414, 0.6231], ["O", 0.6454, 0.8886, 0.7091], ["O", 0.8385, 0.7554, 0.8572], ["O", 0.6568, 0.3489, 0.6544], ["O", 0.1732, 0.407, 0.8953], ["La", 0.5242, 0.4345, 0.6769], ["Ba", 0.2099, 0.2884, 0.6117], ["O", 0.4481, 0.5813, 0.8583]]}, "definitions": "The barrier for holes is the channel's valence edge less the insulator's, and that for electrons is the insulator's conduction edge less the channel's. By our own rule, the glass's valence edge passes over one filled level for every 20 anions, which in oxides usually puts it 0.2 to 0.7 eV under the highest, and with nitrogen can put it further. Its conduction edge passes over up to as many empty levels that are spread over fewer than ten atoms.", "notes_on_the_results": {"known_limit": "Against 12 measured cases on GaN and SiC, ten of this method's conduction edges were within about 0.8 eV, as often high as low. MgO's was about 3 eV too low, and that of an oxide of Al and Ti 1.5 eV too high. So a change in the barrier for electrons between insulators was no better than predicting none. "}, "run_times": ["r²SCAN and HSE06 on the channel's crystal (8 atoms): 8 s on 16 vCPUs (Intel Xeon).", "melt, quench and vibrations of the glass with PET-MAD, 6 runs (92 atoms): 1,150 to 1,596 s each on 4 vCPUs (AMD EPYC).", "r²SCAN relaxation of the glass in the DFT code, 6 runs (92 atoms): 134 to 683 s each on 16 vCPUs (AMD EPYC, Intel Xeon).", "levels of the glass in the DFT code, once with HSE06 and twice with dielectric-dependent PBE0, 6 runs (92 atoms): 277 to 799 s each on 16 vCPUs (AMD EPYC, Intel Xeon).", "melt and quench of the insulator on the channel with PET-MAD, 10 runs (265 atoms): 785 to 1,496 s each on 16 vCPUs (AMD EPYC, Intel Xeon).", "r²SCAN relaxation of the stack in the DFT code, 10 runs (361 atoms): 229 to 478 s each on 16 vCPUs (AMD EPYC, Intel Xeon)."]}